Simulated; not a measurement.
{"formula": "ZnAlAsS", "space_group": "R3m", "property": "point defect", "of": {"defect": "N on S's site"}, "method": {"name": "HSE06 supercell at one k-point, with the atoms held where r²SCAN left them after a search in PBEsol, and corrected for its size", "program": "VASP 6.6.1, with our DFT code for the band gap and the permittivities, and pydefect 0.10.1 for the correction", "known_error": "Only two deep acceptors' levels were checked, which were 0.06 and 0.13 eV deeper than measured."}, "notes": ["Charges from +1 to −1 were calculated, in a supercell of 48 atoms whose images lie 10.4 Å apart. There, at one mean-value k-point, away from Γ, VASP relaxed ten defect structures with PBEsol, and then, with r²SCAN, the best at each charge that the defect held. A relaxation stops, often at its first step in the second functional, once it is predicted to gain under 4 meV more in the first or 8 meV in the second, and that gain is counted. One that runs out of steps may have up to 50 meV left. The size correction (after Kumagai and Oba) uses a static permittivity of 9.5 to 9.9 by axis.", "Only the nearest neighbours are listed, so longer bonds may be left out.", "A shallow level's depth isn't the hybrid's own, since the model takes its mass and permittivity from the study in r²SCAN.", "The remaining notes are on the crystal's structure and ground state.", "The gap in r²SCAN is typically 20 to 30% too narrow, by our tests."], "caution": "Some of these results are doubtful; see the notes after them.", "values": {"host_band_gap_eV": 2.27, "stable_charges": [0, -1], "transition_levels": [{"charges": "0/-1", "above_valence_band_eV": 0.08, "below_conduction_band_eV": 2.19, "kind": "shallow acceptor"}]}, "structure": {"cell": {"a": 3.932, "c": 19.068}, "sites": [["Zn", "3a", 0, 0, 0], ["Al", "3a", 0, 0, 0.4972], ["As", "3a", 0, 0, 0.8733], ["S", "3a", 0, 0, 0.3762]], "relaxed_in": "r²SCAN", "starting_structure": "a calculated one from the Alexandria database"}, "ground_state": {"method": "r²SCAN", "program": "our DFT code", "energy_above_hull_meV_per_atom": 3, "magnetic_order": "none"}, "notes_on_the_results": {"notes": ["VASP then ran HSE06 on two of the defect's structures and on the perfect cell, with the atoms held. Those are the states that were stable in r²SCAN or might become so, and the hybrid hasn't tested any other charge. The valence-band top is the perfect cell's highest level, moved by r²SCAN's step from its k-point to the true top, and the gap of 2.3 eV is HSE06's by our DFT code.", "As the Fermi level rises through the gap, the defect's charge goes from 0 to −1. (0/−1) is shallow: no deeper state of its hole was found, and a hydrogen-like model with a calculated band mass of 0.54 free-electron masses binds it by roughly 0.077 eV. No positive state was found to be stable in the gap.", "Counting from the valence-band top, the study from r²SCAN's energies, in the same gap, has (0/−1) shallow, about 0.077 eV from the valence-band top by a hydrogen-like model.", "At a charge of −1, it has 1 Al at 1.87 Å and 3 Zn at 2.02 Å, where S had 1 Al at 2.31 Å and 3 Zn at 2.41 Å.", "In HSE06 some of the charge is in a band at a charge of 0, so that state is left out.", "These further numbers aren't settled. A state at a charge of 0 isn't counted, since some of the charge is in a band. If it is counted, then by HSE06's own states, at 0 and −1, (0/−1) lies 0.13 eV above the valence-band top. The energy of so spread a hole depends on the cell. At its one k-point, the perfect crystal's highest filled level lies 0.28 eV below the valence-band top, and the hole gains up to 0.13 eV by exchange with itself."]}, "run_times": {"this_property": ["Our DFT code, r²SCAN single point (4 atoms, 108 k-points): 5 s on 4 vCPUs (AMD EPYC).", "Our DFT code, HSE06 single point (4 atoms, 108 k-points): 8 s on 16 vCPUs (AMD EPYC).", "Our DFT code, r²SCAN single point with band energies (4 atoms, 256 k-points, bands at 4 k-points): 6 s on 4 vCPUs (AMD EPYC).", "Our DFT code, r²SCAN DFPT Γ-point phonons, permittivity and Born charges with their ground state (4 atoms, 196 k-points, further k-points of its own for the field's response): 27 s on 4 vCPUs (AMD EPYC).", "pydefect, finite-size charge corrections, 10 runs: 2 s each on 4 vCPUs (AMD EPYC), summing to 20 s.", "Its runs, timed or not, include those on the perfect crystal, and the semilocal search for the defect's structures."]}}